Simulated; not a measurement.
{"formula": "TlHgBr2F", "space_group": "P2_1/m", "property": "spin–orbit splittings at the band edges", "method": {"name": "r²SCAN with spin–orbit coupling", "program": "dft", "known_error": "In our tests on 11 semiconductors with no atom heavier than tellurium, r²SCAN's split-off energies were typically 5% under the measured ones (in Carrier and Wei, arXiv:cond-mat/0403409), while its gaps are usually too narrow, and its spin splittings have had only one test against measurement (Sakano et al., arXiv:1205.3005)."}, "notes": ["The bands, and so the gap, were made self-consistent with spin–orbit coupling, with no atom moved.", "The crystal has an inversion, which with time reversal keeps every level twofold, so no band's spins are split.", "Coordinates of k are in the reciprocal axes of the conventional cell.", "The remaining notes are on the crystal's structure and ground state.", "Without spin–orbit coupling, the gap in r²SCAN+rVV10 of a halide of Tl or Pb is typically about 10% too narrow."], "values": {"r²SCAN_gap_without_the_coupling_eV": 2.44, "r²SCAN_gap_with_the_coupling_eV": 2.39, "valence_top_at": "Γ", "conduction_bottom_at": "near k = (0, 0.37, 0)", "valence_spin_splitting_meV": 0, "valence_spin_splitting_coefficient_α_eV_Å": 0, "conduction_spin_splitting_meV": 0, "conduction_spin_splitting_coefficient_α_eV_Å": 0}, "structure": {"cell": {"a": 8, "b": 4.125, "c": 8.9, "beta": 106.77}, "sites": [["Tl", "2e", 0.2309, 0.25, 0.1005], ["Hg", "2e", 0.8412, 0.25, 0.3131], ["Br", "2e", 0.3934, 0.25, 0.7821], ["Br", "2e", 0.8781, 0.25, 0.6237], ["F", "2e", 0.8971, 0.25, 0.0748]], "relaxed_in": "r²SCAN+rVV10", "starting_structure": "a calculated one from the Alexandria database"}, "ground_state": {"method": "r²SCAN+rVV10", "program": "dft", "energy_above_hull_meV_per_atom": 7, "magnetic_order": "none"}, "notes_on_the_results": {"notes": ["Without the coupling, neither edge is a threefold level that lies clear of the other bands, so no split-off energy is given."]}, "run_times": {"this_property": ["r²SCAN single point, 2 runs (10 atoms): 13 s (36 k-points) and 21 s (144 k-points) on 4 vCPUs (Intel Xeon).", "r²SCAN single point with band energies (10 atoms, 36 k-points, bands at 84 k-points): 11 s on 16 vCPUs (Intel Xeon).", "r²SCAN single point with band energies, 3 runs (10 atoms, 36 k-points): from 12 s (bands at 20 k-points) to 20 s (bands at 35 k-points) on 4 vCPUs (Intel Xeon), summing to 47 s.", "r²SCAN+SOC single point with band energies (10 atoms, 36 k-points, with a search for the band edges over many further k-points): 12 s on 16 vCPUs (AMD EPYC).", "Together these used 12 vCPU-minutes."]}}